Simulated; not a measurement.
{"formula": "DyPSeS3", "space_group": "P-1", "property": "electric field gradients and quadrupole couplings", "method": {"name": "r²SCAN+rVV10", "program": "our DFT code", "known_error": "In our tests on 74 crystals, 83 quadrupole couplings of various elements lay typically 10% from the measured ones, and within 25% four times in five, though small ones can be far off."}, "notes": ["The gradients are for atoms at rest. Vzz is the tensor's principal value of largest size. A coupling is the size of eQVzz/h, for the isotope's tabulated quadrupole moment Q (Stone, IAEA, INDC(NDS)-0833, 2021). A site's number counts its element's sites in the structure's order.", "Any hyperfine field from the 4f moments of Dy is left out.", "The remaining notes are on the crystal's structure and ground state.", "Dy is calculated as trivalent, with its 4f electrons held in the core, so their moment and levels are left out. Its PAW file is pslibrary's, regenerated with an added f projector that was set by agreement with VASP.", "The gap in r²SCAN+rVV10 is usually too narrow, but the 4f levels that are left out, above all Pr's and Tb's, can really lie inside a wide gap, and make the real one narrower still."], "structure": {"cell": {"a": 6.445, "b": 6.676, "c": 6.895, "alpha": 85.75, "beta": 87.97, "gamma": 82.94}, "sites": [["Dy", "2i", 0.2099, 0.2005, 0.0648], ["P", "2i", 0.305, 0.7676, 0.7965], ["Se", "2i", 0.1131, 0.5225, 0.7507], ["S", "2i", 0.0916, 0.0202, 0.7403], ["S", "2i", 0.3838, 0.7725, 0.0845], ["S", "2i", 0.4387, 0.2488, 0.3764]], "relaxed_in": "r²SCAN+rVV10", "starting_structure": "a calculated one from the Open Quantum Materials Database"}, "values": {"sites": {"Dy": {"Vzz_1e21_V_per_m2": null}, "P": {"Vzz_1e21_V_per_m2": -1.95, "asymmetry": 0.39}, "Se": {"Vzz_1e21_V_per_m2": 42.2, "asymmetry": 0.05}, "S1": {"Vzz_1e21_V_per_m2": 16.8, "asymmetry": 0.12, "Vzz_axis": "towards a neighbouring P", "isotope": "33S", "quadrupole_coupling_size_MHz": 28.2, "highest_NQR_line_MHz": 14.1}, "S2": {"Vzz_1e21_V_per_m2": 16.9, "asymmetry": 0.05, "Vzz_axis": "towards a neighbouring P", "isotope": "33S", "quadrupole_coupling_size_MHz": 28.4, "highest_NQR_line_MHz": 14.2}, "S3": {"Vzz_1e21_V_per_m2": 17.9, "asymmetry": 0.11, "Vzz_axis": "towards a neighbouring P", "isotope": "33S", "quadrupole_coupling_size_MHz": 30.1, "highest_NQR_line_MHz": 15.1}}}, "ground_state": {"method": "r²SCAN+rVV10", "program": "our DFT code", "energy_above_hull_meV_per_atom": 14, "magnetic_order_without_4f_moments": "none"}, "notes_on_the_results": {"notes": ["In 10²¹ V/m², Vzz comes out as −7.28 (asymmetry 0.76) at Dy. That isn't given as a value, since the 4f electrons are frozen as a round shell, which leaves out their own gradient.", "By Löwdin's projections, S1's p orbital along the axis of Vzz holds 1.20 electrons, and the two across it 1.68 each on average; S2's p orbital along the axis of Vzz holds 1.20 electrons, and the two across it 1.68 each on average; S3's p orbital along the axis of Vzz holds 1.17 electrons, and the two across it 1.69 each on average. These counts move charge from anions to cations, so they compare only between sites with like neighbours, and to about 0.03 electron. In our tests such counts followed large changes of a gradient, but not always those of about 10%."]}, "run_times": {"this_property": ["Our DFT code, r²SCAN+rVV10 single point with electric field gradients (12 atoms, 144 k-points): 16 s on 16 vCPUs (Intel Xeon).", "Our DFT code, r²SCAN+rVV10 single point (12 atoms, 144 k-points): 22 s on 16 vCPUs (Intel Xeon).", "Together these used 10 vCPU-minutes."]}}